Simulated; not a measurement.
{"formula": "YSc2InC", "space_group": "P4/mmm", "property": "plasma frequency and Fermi velocity", "method": {"name": "r²SCAN", "program": "The DFT code and BoltzTraP2 26.3.1", "known_error": "In our tests on 28 metals, its plasma frequencies missed the measured ones by 13% in the median and were mostly too high, most of all in the magnets Fe and FeSn, at 1.7 and 2.6 times the measured."}, "notes": ["BoltzTraP2 interpolated the bands from 3234 irreducible k-points. The sums over the Fermi surface are at 300 K, without spin–orbit coupling. The plasma frequency is Drude's, unscreened. All electrons are taken to have one mean free path λ, which isn't calculated. Correlations that make electrons heavier are left out."], "caution": "Some of these results are doubtful; see the notes after them.", "structure": {"cell": {"a": 4.587, "c": 4.862}, "sites": [["Y", "1a", 0, 0, 0], ["Sc", "2e", 0, 0.5, 0.5], ["In", "1c", 0.5, 0.5, 0], ["C", "1b", 0, 0, 0.5]], "relaxed_in": "r²SCAN", "starting_structure": "a calculated one from the Alexandria database"}, "values": {"plasma_frequency_eV": 0.73, "rms_fermi_velocity_1e5_m_per_s": 2.38, "resistivity_times_mean_free_path_1e-16_ohm_m2": 234, "lowest_plasma_frequency_eV": 0.51, "highest_plasma_frequency_eV": 0.82, "resistivity_times_mean_free_path_along_best_axis_1e-16_ohm_m2": 187, "resistivity_times_mean_free_path_along_worst_axis_1e-16_ohm_m2": 469}, "ground_state": {"method": "r²SCAN", "program": "dft", "energy_above_hull_meV_per_atom": 27, "magnetic_order": "none"}, "notes_on_the_results": {"notes": ["The plasma frequency is 0.82 eV in the ab plane and 0.51 along c, with a root mean square of 0.73. On their own k-mesh, these sums have 0.074 states per eV and atom at the Fermi level.", "The resistivity times λ is 187 × 10⁻¹⁶ Ω m² in the ab plane and 469 along c, with a harmonic mean of 234.", "In this method it has few carriers, whose number rests on a slight overlap of the bands, so these figures are only rough.", "The remaining notes are on the crystal's structure and ground state.", "The ground state's bands, in r²SCAN, touch or overlap only slightly, and that functional can close a real gap."]}, "run_times": {"this_property": ["r²SCAN single point with band energies, 6 runs (5 atoms, 432 k-points): from 10 s (bands at 80 k-points) to 19 s (bands at 320 k-points) on 4 vCPUs (AMD EPYC), summing to 87 s.", "r²SCAN single point with band energies, 3 runs (5 atoms, 432 k-points): from 7 s (bands at 448 k-points) to 22 s (bands at 3,234 k-points) on 16 vCPUs (AMD EPYC), summing to 41 s.", "BoltzTraP2, band interpolation and Boltzmann transport, 4 runs (5 atoms, 5 bands): from 3 s (80 irreducible k-points) to 12 s (1,200 irreducible k-points) on 4 vCPUs (AMD EPYC), summing to 23 s.", "BoltzTraP2, band interpolation and Boltzmann transport (5 atoms, 5 bands, 3,234 irreducible k-points): 65 s on 32 vCPUs (AMD EPYC).", "Together these used 53 vCPU-minutes."]}}